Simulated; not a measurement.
{"formula": "Y6Co2Rh", "space_group": "C2/m", "property": "magnetic ground state among collinear orders", "method": {"name": "r²SCAN", "program": "dft", "known_error": "On metals of V to Ni other than oxides and halides in our tests, it told rightly whether a magnet has a net moment or is an antiferromagnet in 82 of 96, made strong magnets' net moments 14% too large on average, and gave moments to 13 of 22 that have no magnetic order. Its competing phases and elements may have used any of our builds. Put on one zero, their energies agreed within 0.13 meV per atom in nine of ten, but about one magnetic run in fifty ended in another state."}, "notes": ["The moments are spins alone, and a site's is that within a sphere whose radius is about 0.4 of its atom's shortest bond.", "A label such as Y3 counts that element's sites, in the structure's order.", "Moments that are too large can reverse the polarisation's sign, as they do in iron.", "r²SCAN puts the magnetic metals Cr, Fe and Co too low in energy beside many of their compounds, so one that has been made can seem unstable, most of all where that element is among its competing phases.", "In our tests r²SCAN made most magnetic metals' net moments too large, a few by over half. A weak moment can be several times too large, and even a large one may not be real."], "caution": "Some of these results are doubtful; see the notes after them.", "structure": {"cell": {"a": 13.448, "b": 9.493, "c": 9.518, "beta": 134.81}, "sites": [["Y", "4i", 0.1829, 0, 0.4227], ["Y", "4i", 0.1832, 0, 0.9497], ["Y", "8j", 0.0037, 0.319, 0.1742], ["Y", "8j", 0.1735, 0.2573, 0.6741], ["Co", "4i", 0.3324, 0, 0.8349], ["Co", "4i", 0.4765, 0, 0.3677], ["Rh", "2a", 0, 0, 0], ["Rh", "2c", 0, 0, 0.5]], "relaxed_in": "r²SCAN", "starting_structure": "a calculated one from the Alexandria database"}, "values": {"magnetic_order": "ferrimagnetic", "kind_of_order_is_decided_in_this_method": true, "net_moment_μB_per_formula_unit": 0.27, "magnetisation_T": 0.015, "site_moments_μB": {"Y3": 0.04, "Co1": -1.05, "Co2": 1.22, "Rh2": -0.1, "Rh1": 0.07}, "spin_polarisation_at_fermi_level_percent": -1, "list_of_orders": [{"order": "the ground state's order (spins opposed in none of the Co–Co pairs at 2.12 Å, none at 3.17 Å, all at 4.00 Å and all at 5.81 Å)", "energy_meV_per_magnetic_atom": -25}, {"order": "spins opposed in none of the Co–Co pairs at 2.12 Å, none at 3.17 Å, none at 4.00 Å and all at 5.81 Å", "energy_meV_per_magnetic_atom": -17.6}, {"order": "spins opposed in none of the Co–Co pairs at 2.12 Å, none at 3.17 Å, all at 4.00 Å and half at 5.81 Å", "energy_meV_per_magnetic_atom": -5.3}, {"order": "spins opposed in none of the Co–Co pairs at 2.12 Å, all at 3.17 Å, half at 4.00 Å and all at 5.81 Å", "energy_meV_per_magnetic_atom": -4.0}, {"order": "parallel spins", "energy_meV_per_magnetic_atom": 0}, {"order": "spins opposed in all of the Co–Co pairs at 2.12 Å, none at 3.17 Å, all at 4.00 Å and half at 5.81 Å (0.5 to 1.0 μB on Co)", "energy_meV_per_magnetic_atom": 9.3}]}, "ground_state": {"method": "r²SCAN", "program": "dft", "energy_above_hull_meV_per_atom": 58}, "notes_on_the_results": {"notes": ["By their coarse meshes of k-points, the list's energies can be several meV off.", "The polarisation is averaged over about 0.1 eV, and is negative since it favours the minority spin.", "The crystal's relaxation began in space group Immm with 18 atoms in the primitive cell, and didn't keep that symmetry.", "Spins are parallel out to 3.20 Å, and opposed in all of the Co1–Co2 pairs at 3.95 Å and in all at 4.16 Å.", "This is the lowest state found from 18 collinear starts. The list's distances and energies, per Co, are from rougher runs with fewer k-points, on the structure relaxed from parallel spins. With the two compared states relaxed and with the full k-points, this state lies 39 meV per Co below parallel spins. The list leaves out further states, from +0.1 up.", "This order would keep the crystal's symmetry, but gains by a distortion that changes it, to which another order led."]}}